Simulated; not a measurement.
{"formula": "Pu2AsO2", "space_group": "P-3m1", "property": "electric field gradients and quadrupole couplings", "method": {"name": "r²SCAN", "program": "dft", "known_error": "In our tests on 74 crystals, none a known magnet or with a U, 83 quadrupole couplings lay typically 10% from the measured ones, but small ones can be far off, and in four salts with nearly degenerate d orbitals Fe's Mössbauer splittings were mostly 1.6 to 3 times too large."}, "notes": ["The gradients are for atoms at rest. Vzz is the tensor's principal value of largest size. A coupling is the size of eQVzz/h, for the isotope's tabulated quadrupole moment Q (Stone, IAEA, INDC(NDS)-0833, 2021).", "Spin–orbit coupling is left out, which can move the gradients at and beside Pu. In our tests it moved some heavy elements' by next to nothing, and Bi's in Bi₂Se₃ by over half.", "The remaining notes are on the crystal's structure and ground state.", "A partly filled 5f shell has several states in r²SCAN, and a calculation can end in one that is up to 0.1 eV per atom above the lowest, with another gap and another ranking of the magnetic orders. In our tests, r²SCAN's volumes for metals with moments on plutonium ran from 6% too small to 10% too large.", "The ground state's moments on plutonium are the spins alone, without the orbital moments that spin–orbit coupling brings. The real moments on plutonium, and their order, may be quite different, and in many such metals they vanish.", "DFT can miss strong correlation in the 5f bands of plutonium, so the real states at the Fermi level may be quite different.", "Without a U, r²SCAN can turn an insulating oxide or halide with moments into a metal.", "r²SCAN can give a metal moments that are too large, or that the real one lacks, and can choose the wrong order."], "caution": "Some of these results are doubtful; see the notes after them.", "structure": {"cell": {"a": 3.902, "c": 6.874}, "sites": [["Pu", "2d", "1/3", "2/3", 0.2803], ["As", "1a", 0, 0, 0], ["O", "2d", "1/3", "2/3", 0.6206]], "relaxed_in": "r²SCAN", "starting_structure": "a guess, made by putting other elements into another crystal's structure, and relaxing or resizing it with learned potentials"}, "values": {"sites": {"Pu": {"Vzz_1e21_V_per_m2": null}, "As": {"Vzz_1e21_V_per_m2": -2.04, "asymmetry": 0.39, "Vzz_axis": "at 35° to its shortest bond (to Pu)", "isotope": "75As", "quadrupole_coupling_size_MHz": 15.3, "highest_NQR_line_MHz": 7.87}, "O": {"Vzz_1e21_V_per_m2": -1.4, "asymmetry": 0.37, "isotope": "17O", "quadrupole_coupling_size_MHz": 0.868, "highest_NQR_line_MHz": 0.254}}}, "ground_state": {"method": "r²SCAN", "program": "dft", "energy_above_hull_meV_per_atom": 5, "magnetic_order": "antiferromagnetic"}, "notes_on_the_results": {"notes": ["In 10²¹ V/m², Vzz comes out as −13.2 (asymmetry 0.79) at Pu. That isn't given as a value, since the f shell may be partly filled, and this calculation can't be relied on for which of its orbitals are filled.", "By Löwdin's projections, As's p orbital along the axis of Vzz holds 1.24 electrons, and the two across it 1.21 each on average. These counts move charge from anions to cations, so they compare only between sites with like neighbours, and to about 0.03 electron. In our tests an imbalance of under 0.2 electron followed the gradient poorly.", "At O, a coarser mesh of k-points may change the gradient by up to a quarter, or by 0.04 × 10²¹ V/m² where it is small.", "The gradients are those of the magnetic state, whose order, uneven filling of the orbitals or slight distortion can give a site a gradient or an asymmetry that the structure's symmetry forbids. Where it makes a site's atoms differ, the largest is given. Vzz runs from −13.2 to −6.2 at Pu and from −1.40 to −0.73 at O. An NQR line leaves out the hyperfine field of that order, which would split it.", "The remaining notes are on the crystal's structure and ground state.", "In its magnetic order, a distortion strains the crystal by up to 0.7% and shifts atoms by up to 0.03 Å, which is averaged out in the structure that is given.", "Spin–orbit coupling takes the ground state's density of states at the Fermi level from 0.84 to 1.17 per eV per atom. So large a change may come from a sharp peak, and is then unreliable."]}, "run_times": {"this_property": ["r²SCAN single point with electric field gradients, with its SCF unconverged, 2 runs (20 atoms, 640 k-points, spin-polarised): 4.2 to 8.9 min each on 16 vCPUs (AMD EPYC).", "r²SCAN single point with electric field gradients (20 atoms, 640 k-points, spin-polarised): 23 min on 32 vCPUs (AMD EPYC).", "r²SCAN single point with electric field gradients (20 atoms, 300 k-points, spin-polarised): 19 min on 16 vCPUs (AMD EPYC).", "r²SCAN single point, with its SCF unconverged (20 atoms, 384 k-points, spin-polarised): 3.9 min on 16 vCPUs (AMD EPYC).", "r²SCAN single point (20 atoms, 384 k-points, spin-polarised): 9.2 min on 32 vCPUs (AMD EPYC).", "Together these used 27 vCPU-hours."]}}